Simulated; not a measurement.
{"formula": "AgB12H12", "space_group": "P-1", "property": "refractive index and optical absorption", "method": {"name": "r²SCAN+rVV10 by independent particles, moved to HSE06's gap, without excitons, local fields, phonons or spin–orbit coupling", "program": "dft", "known_error": "We have no test on magnets, and in our tests on 54 other crystals with direct gaps over 1.2 eV, it missed the refractive index measured below the gap by 3% on average."}, "notes": ["The onsets share the error of HSE06's gap. We have no test on such magnets, and in our tests on 44 magnetic insulators of 3d metals HSE06 missed the measured gap by 0.7 eV on average.", "The remaining notes are on the crystal's structure and ground state.", "r²SCAN+rVV10 can choose the wrong magnetic order, or give one to a crystal that really has none."], "caution": "Some of these results are doubtful; see the notes after them.", "structure": {"cell": {"a": 6.331, "b": 6.942, "c": 11.664, "alpha": 84.29, "beta": 78.85, "gamma": 64.34}, "sites": [["Ag", "2i", 0.1258, 0.2222, 0.2516], ["B", "2i", 0.0128, 0.5881, 0.1789], ["B", "2i", 0.0335, 0.0579, 0.7034], ["B", "2i", 0.0832, 0.8098, 0.161], ["B", "2i", 0.1029, 0.6622, 0.296], ["B", "2i", 0.1351, 0.4178, 0.6784], ["B", "2i", 0.1634, 0.1988, 0.6008], ["B", "2i", 0.1667, 0.1805, 0.8951], ["B", "2i", 0.1946, 0.9572, 0.8189], ["B", "2i", 0.302, 0.3248, 0.7937], ["B", "2i", 0.3469, 0.9632, 0.6735], ["B", "2i", 0.4118, 0.1923, 0.6569], ["B", "2i", 0.4244, 0.0455, 0.7904], ["H", "2i", 0.065, 0.0198, 0.3501], ["H", "2i", 0.1153, 0.5832, 0.6212], ["H", "2i", 0.1396, 0.4294, 0.1183], ["H", "2i", 0.1609, 0.2052, 0.4991], ["H", "2i", 0.1695, 0.1733, 0.9967], ["H", "2i", 0.2172, 0.7939, 0.8706], ["H", "2i", 0.252, 0.8109, 0.0963], ["H", "2i", 0.2873, 0.554, 0.3272], ["H", "2i", 0.3882, 0.4263, 0.8265], ["H", "2i", 0.4017, 0.0477, 0.1572], ["H", "2i", 0.4207, 0.8045, 0.4081], ["H", "2i", 0.4711, 0.8035, 0.6208]], "relaxed_in": "r²SCAN+rVV10", "starting_structure": "a guess, made by putting other elements into another crystal's structure, and relaxing or resizing it with learned potentials"}, "values": {"refractive_index_at_long_wavelengths": 2.64, "electronic_permittivity": 6.97, "refractive_index_at_589_nm": 1.65, "refractive_index_at_589_nm_by_polarisation": {"at 9° from b": 1.58, "at 34° from a": 1.86, "nearly perpendicular to the ab plane": 1.86}, "birefringence_at_long_wavelengths": 1.328, "birefringence_at_589_nm": 0.279, "abbe_number": null, "onset_of_direct_absorption_at_1_per_μm_eV": 1.07, "onset_above_band_gap_eV": 0.12, "onset_of_direct_absorption_at_10_per_μm_eV": 1.07, "direct_absorption_at_589_nm_per_μm": 31, "efficiency_of_an_ideal_solar_cell_0.5_μm_thick_by_direct_absorption_percent": 23.9}, "ground_state": {"method": "r²SCAN+rVV10", "program": "dft", "energy_above_hull_meV_per_atom": 33, "magnetic_order": "antiferromagnetic"}, "notes_on_the_results": {"notes": ["Every transition is moved up by 0.68 eV, which makes the least direct gap 1.07 eV, as in HSE06. The band gap in HSE06 is 0.95 eV, and without phonons nothing is absorbed between the two.", "The transition across r²SCAN+rVV10's least direct gap is forbidden or nearly so: its Kane energy 2|p|²/m is under 0.01 eV. No transition at that point up to 3.0 eV higher has a mean Kane energy of 1 eV. But absorption is strong just above that gap, so the transition across the least direct gap doesn't describe the edge.", "Some polarisation reaches 1 per μm at 1.07 eV, and at 1.53 eV all of them do, a spread of 0.46 eV. The first polarisation lies nearly perpendicular to the ac plane and the last nearly perpendicular to the ab plane, 88° apart. In between, the strongest absorption falls back to 0.00 per μm, at 1.40 eV.", "Up to 8 eV, the mean ε₂, smoothed by 0.1 eV, has peaks of 10 at 1.1 eV, 7.5 at 1.7 eV, 0.44 at 3.6 eV and 0.51 at 4.7 eV.", "Light of 589 nm lies above the direct gap, so the index there is the real part of a complex one, which we haven't tested and which can change fast with the wavelength. The mean index doesn't rise from 656 nm to 486, where it is 2.01 and 0.90, so it has no Abbe number.", "Sunlight (AM1.5G) offers 50.9 mA/cm² above the band gap of 0.95 eV, of which a film 500 nm thick on a mirror, with no reflection at its front, absorbs 39.5 by direct transitions. With only the radiative loss of a perfect absorber with that gap, a film's efficiency would be 23.9%. That is as uncertain as the absorption near the edge.", "The shift exceeds the gap that it corrects, so the strength of the absorption near the edge is uncertain. Where that absorption is strong, the index is uncertain too, even at long wavelengths. In a magnet one shift for all transitions is crude, and those within an ion's own shell, which colour many such crystals, are missing. Local fields would lower the index and the absorption most for light polarised perpendicular to its layers. In our tests on four layered semiconductors, that index less the one within the layers was 0.2 to 0.6 too high, so a large birefringence may be half the real one, and a small one many times too small or of the wrong sign.", "The remaining notes are on the crystal's structure and ground state.", "The crystal's relaxation began in space group Cc with 50 atoms in the primitive cell, and didn't keep that symmetry.", "In r²SCAN+rVV10, a gap as narrow as this crystal's is often half the real one, or less."]}, "run_times": {"this_property": ["HSE06 single point with band energies (100 atoms, 8 k-points, bands at 6 k-points, spin-polarised): 93 s on 32 vCPUs (Intel Xeon).", "PBEsol+U single point (100 atoms, 4 k-points, spin-polarised): 5 s on 16 vCPUs (AMD EPYC).", "HSE06 single point (100 atoms, 8 k-points, spin-polarised): 52 s on 32 vCPUs (AMD EPYC).", "r²SCAN+rVV10 single point with independent-particle optics (100 atoms, 120 k-points, 60-point k-mesh for the optics, 362 bands, k·p interpolation between the k-points, spin-polarised): 12 min on 16 vCPUs (Intel Xeon).", "r²SCAN+rVV10 single point with independent-particle optics (100 atoms, 120 k-points, 1 k-point for the optics, 109 empty bands, spin-polarised): 7.7 min on 16 vCPUs (Intel Xeon).", "Together these used 6.6 vCPU-hours."]}}